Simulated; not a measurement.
{"formula": "KNaPb2Br6", "space_group": "R3", "property": "effective masses", "method": {"name": "r²SCAN+rVV10 without spin–orbit coupling or phonons, as the bare bands' conductivity masses, averaged over each edge's carriers at 300 K", "program": "The DFT code and BoltzTraP2 26.3.1", "known_error": "Without spin–orbit coupling, masses in compounds of Tl, Pb, Bi, Po or At can be far off, and in our tests on two lead chalcogenides were about four times the measured ones or more."}, "notes": ["A carrier's mass is the harmonic mean over directions.", "The distance to the next band is the least at one k-point, among the states within 0.1 eV of the edge.", "Spin–orbit coupling on its heavy atoms can change the masses markedly.", "Coordinates of k are in the reciprocal axes of the conventional cell.", "The remaining notes are on the crystal's structure and ground state.", "Without spin–orbit coupling, the gap in r²SCAN+rVV10 of a halide of Tl or Pb is typically about 10% too narrow.", "With spin–orbit coupling a gap in r²SCAN+rVV10 is usually too narrow, so it needn't be nearer the real one than the gap without."], "values": {"electron_mass_mₑ": 0.87, "electron_masses_by_direction_mₑ": {"in the ab plane": 1.0, "along c": 0.69}, "electron_density_of_states_mass_mₑ": 3.2, "effective_density_of_conduction_states_at_300_K_per_cm3": 1.4e+20, "conduction_bottom_at": "near k = (0.19, −0.15, 0.33)", "distance_to_the_next_conduction_band_eV": 0.0, "hole_mass_mₑ": 0.61, "hole_masses_by_direction_mₑ": {"in the ab plane": 0.61, "along c": 0.63}, "hole_density_of_states_mass_mₑ": 0.58, "effective_density_of_valence_states_at_300_K_per_cm3": 1.1e+19, "valence_top_at": "Γ", "distance_to_the_next_valence_band_eV": 0.83}, "structure": {"cell": {"a": 7.727, "c": 20.344}, "sites": [["K", "3a", 0, 0, 0], ["Na", "3a", 0, 0, 0.4893], ["Pb", "3a", 0, 0, 0.2902], ["Pb", "3a", 0, 0, 0.7974], ["Br", "9b", -0.0048, 0.3108, 0.8886], ["Br", "9b", 0.0274, 0.6336, 0.057]], "relaxed_in": "r²SCAN+rVV10", "starting_structure": "a calculated one from the Alexandria database"}, "ground_state": {"method": "r²SCAN+rVV10", "program": "dft", "energy_above_hull_meV_per_atom": 51, "magnetic_order": "none"}, "run_times": {"this_property": ["r²SCAN+rVV10 single point with band energies, 2 runs (10 atoms, 3×3×3 k-mesh): 9 s (bands at 1 k-point) and 17 s (bands at 30 k-points) on 4 vCPUs (Intel Xeon).", "r²SCAN+rVV10 single point with band energies, 5 runs (10 atoms, 3×3×3 k-mesh): from 19 s (bands at 114 k-points) to 49 s (bands at 320 k-points) on 16 vCPUs (Intel Xeon), summing to 2.8 min.", "BoltzTraP2, band interpolation and Boltzmann transport (10 atoms, 4 bands, 577 irreducible k-points): 19 s on 4 vCPUs (AMD EPYC).", "Together these used 48 vCPU-minutes."]}}